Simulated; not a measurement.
{"formula": "Ta6Ru5Pt", "space_group": "Immm", "property": "optical response and colour of a metal", "method": {"name": "r²SCAN", "program": "dft", "known_error": "In our tests on 21 metals, its reflectance near 633 nm missed the measured one by 4 percentage points in the median, but by 19 to 28 in copper, TiN and AuAl₂, and in an earlier test by 38 in VN."}, "notes": ["The spectrum is that of independent particles, without local fields or spin–orbit coupling. The free electrons' damping isn't calculated, but taken as 0.1 eV. The transitions between bands are smeared by 0.1 eV, and their lifetimes, which would smooth peaks and dips, are left out.", "A reflectance is a flat surface's at normal incidence, and the colour is that of its mirror reflection in daylight. They and ε are means over polarisations. The film is free-standing and has that mean ε, and the sunlight is AM1.5G. The sphere is far smaller than the wavelength, and a value for a range is a mean over photon energy.", "The lowest plasmon is taken as the first energy at which ε₁ rises through zero with an ε₂ under 2, or under 5 if that zero is sharp."], "values": {"unscreened_plasma_energy_of_free_electrons_eV": 4.94, "least_unscreened_plasma_energy_over_polarisations_eV": 4.67, "polarisation_of_plasmon_and_onset": "none, as they are those of the mean ε", "lowest_plasmon_eV": null, "interband_onset_eV": null, "reflectance_percent": {"450 nm": 57, "550 nm": 54, "633 nm": 52, "650 nm": 52}, "permittivity_at_633_nm": {"ε1": 10, "ε2": 25}, "interband_ε2": {"0.5 eV": 98, "0.75 eV": 48, "1 eV": 25, "1.25 eV": 17, "1.5 eV": 18, "2 eV": 25, "3 eV": 25, "5 eV": 13}, "colour_CIELAB": {"L*": 79, "a*": 0, "b*": -3, "C*": 3}, "sunlight_absorbed_by_an_opaque_piece_percent": 39, "daylight_through_a_10_nm_film_percent": 16, "width_of_hyperbolic_range_eV": 0.0, "absorption_of_a_small_sphere_in_water_um2_per_um3": {"400 to 700 nm": 8.9, "700 to 1350 nm": 5.9}, "mean_interband_ε2_from_800_to_2500_nm": 35}, "structure": {"cell": {"a": 4.213, "b": 7.105, "c": 12.698}, "sites": [["Ta", "4g", 0, 0.2365, 0], ["Ta", "8l", 0, 0.2559, 0.3321], ["Ru", "2b", 0, 0.5, 0.5], ["Ru", "4i", 0, 0, 0.1731], ["Ru", "4j", 0.5, 0, 0.3427], ["Pt", "2c", 0.5, 0.5, 0]], "relaxed_in": "r²SCAN", "starting_structure": "a calculated one from the Alexandria database"}, "ground_state": {"method": "r²SCAN", "program": "dft", "energy_above_hull_meV_per_atom": 92, "magnetic_order": "none"}, "notes_on_the_results": {"notes": ["The free electrons' plasma energy is 4.94 eV (5.1 along a, 4.7 along b and 5.0 along c). The mean ε₁ first rises through zero at 1.45 eV, but with an ε₂ of 18 that is too damped to count as a plasmon. The mean ε has no plasmon up to 24 eV.", "Up to 8 eV, the mean ε₂ of the transitions between bands has a local peak of 28 at 2.7 eV. It is already over 1 at 0.3 eV, the lowest energy that is looked at, so no onset is given.", "At 633 nm, depending on the polarisation, it reflects 55% along a, 47% along b and 56% along c, a contrast of 9 points.", "Between 0.5 and 5 eV, a small sphere of it in water absorbs with its most prominent peak at 1.49 eV, where its cross-section for each volume is 8.1 μm² per μm³ and ε is −3.7 + 15i for the polarisation that absorbs most. By 5 eV that cross-section has risen further, to 40. The sphere's plasmon needs ε₁ near −3.5 and a small ε₂.", "From 2.76 eV to 3.82 eV, ε₁ is negative for one polarisation and positive for another, and that is the widest of several such stretches. But to count as hyperbolic it has to be larger in size than ε₂ in both, and no such range is 0.05 eV wide. Within that stretch it comes nearest at 3.08 eV, where ε is −5.0 + 25i along a, 4.5 + 23i along b and −2.8 + 24i along c."]}, "run_times": {"this_property": ["r²SCAN single point with independent-particle optics (12 atoms, 324 k-points, 162-point k-mesh for the optics, 209 bands, k·p interpolation between the k-points): 3.2 min on 4 vCPUs (AMD EPYC)."]}}